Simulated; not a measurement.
{"formula": "Na2HfSi2O7", "space_group": "P-1", "property": "point defect", "of": {"defect": "O vacancy", "site": ["O", "2i", 0.3218, 0.7849, 0.0438]}, "method": {"name": "DD-RSH-CAM supercell at one k-point, with the atoms held where r²SCAN left them after a search in PBEsol, and corrected for its size", "program": "VASP 6.6.1, with our DFT code for the band gap and the permittivities, and pydefect 0.10.1 for the correction", "known_error": "Seven anion vacancies' levels were 0.2 eV from measured ones on average."}, "notes": ["A charge more negative than −2 would be unusual for this defect, and isn't counted.", "Only the nearest neighbours are listed, so longer bonds may be left out.", "The remaining notes are on the crystal's structure and ground state.", "The gap in r²SCAN is typically 20 to 30% too narrow, by our tests."], "caution": "Some of these results are doubtful; see the notes after them.", "values": {"host_band_gap_eV": 8.79, "stable_charges": null, "transition_levels": [{"charges": "+2/0", "above_valence_band_eV": 5.23, "below_conduction_band_eV": 3.56}, {"charges": "0/-1", "above_valence_band_eV": 7.92, "below_conduction_band_eV": 0.88}]}, "structure": {"cell": {"a": 5.43, "b": 6.558, "c": 8.839, "alpha": 70.98, "beta": 87.72, "gamma": 86.04}, "sites": [["Na", "2i", 0.2399, 0.3875, 0.1057], ["Na", "2i", 0.2604, 0.1539, 0.5072], ["Hf", "2i", 0.2783, 0.7925, 0.2725], ["Si", "2i", 0.1867, 0.5606, 0.6643], ["Si", "2i", 0.2737, 0.8516, 0.8549], ["O", "2i", 0.0363, 0.0092, 0.7863], ["O", "2i", 0.0978, 0.5062, 0.326], ["O", "2i", 0.2196, 0.6139, 0.8348], ["O", "2i", 0.2167, 0.7804, 0.5138], ["O", "2i", 0.3218, 0.7849, 0.0438], ["O", "2i", 0.3879, 0.3713, 0.6627], ["O", "2i", 0.4738, 0.0701, 0.2463]], "relaxed_in": "r²SCAN", "starting_structure": "a calculated one from the Materials Cloud three-dimensional crystals database, as copied in the data set Massive Atomic Diversity"}, "ground_state": {"method": "r²SCAN", "program": "our DFT code", "energy_above_hull_meV_per_atom": 0, "magnetic_order": "none"}, "notes_on_the_results": {"notes": ["Charges from +2 to −4 were calculated, in a supercell of 96 atoms whose images lie 10.6 Å apart. There, at one mean-value k-point, away from Γ, VASP relaxed 17 defect structures with PBEsol, and then, with r²SCAN, the best at each charge that the defect held. A relaxation stops, often at its first step in the second functional, once it is predicted to gain under 4 meV more in the first or 8 meV in the second, and that gain is counted. One that runs out of steps may have up to 50 meV left. The size correction (after Kumagai and Oba) uses a static permittivity of 8.0 to 12.0 by axis. Of three sites it is on the one that is lowest at a charge of +2, by 0.18 and 0.38 eV in PBEsol. Its other charges were started only there, and on another site its levels may differ. Of the seven sites that O has, only three were calculated.", "VASP then ran DD-RSH-CAM on seven of the defect's structures and on the perfect cell, with the atoms held. Those are the states that were stable in r²SCAN or might become so, and the hybrid hasn't tested any other charge. The valence-band top is the perfect cell's highest level, moved by r²SCAN's step from its k-point to the true top, and the gap of 8.8 eV is DD-RSH-CAM's by our DFT code. These values leave out spin–orbit coupling, which hardly changes the ground state's gap. DD-RSH-CAM's share of exact exchange falls from 100% at short range to 35% at long range, which is the inverse of the crystal's electronic permittivity, and is half way between at 0.3 Å. Where a band edge is made of d levels whose shell isn't full, DD-RSH-CAM's gap can be far too wide: by 1 to 3 eV in the monoxides from MnO to NiO (Liu et al., 2020, J. Phys.: Condens. Matter 32, 015502). In our tests it is 0.7 eV too wide in TiO₂, whose shell is empty, and in LiCoO₂, whose cobalt has no moment, it is 6.5 eV where HSE06 gives 4.2.", "The study in r²SCAN has these doubts. At a charge of −3, but for the move of the conduction-band bottom to HSE06's, electrons are bound hardly more deeply than in the perfect crystal, if at all, and may lie on the host. So that charge isn't counted. The closed shell at a charge of −2 came out unstable beside a stable open one, from whose structure it wasn't started. So a lower form or spin of it may have been missed, and its energy and levels aren't settled. Whether a charge more negative than −2 is stable isn't known, since that turns on an energy that this method can't give. The hybrid ran only on its structures, so a level beside a charge of −2 and −3 isn't settled here either.", "As the Fermi level rises through the gap, the defect's charge seems to go from +2 to 0, then −1, then −3, then −4. (+2/0) lies 5.23 eV above the valence-band top and 3.56 eV below the conduction-band bottom. It takes more than one electron at once (negative U), and there the charge +1 lies 0.52 eV higher. (0/−1) lies 7.92 eV above the valence-band top and 0.88 eV below the conduction-band bottom. (−1/−3) isn't settled, and came out 8.09 eV above the valence-band top and 0.70 eV below the conduction-band bottom. It takes more than one electron at once (negative U), and there the charge −2 lies 0.17 eV higher. (−3/−4) isn't settled, and came out 8.56 eV above the valence-band top and 0.24 eV below the conduction-band bottom.", "Counting from the valence-band top, the study from r²SCAN's energies, in HSE06's gap of 6.5 eV, has (+2/0) at 3.43 eV; (0/−1) at 6.11 eV; (−1/−3) at 6.17 eV. That puts (+2/0) 3.05 eV, (0/−1) 0.36 eV and (−1/−3) 0.31 eV below HSE06's conduction-band bottom. Not all of that study's levels are settled.", "At a charge of +2, one Si atom nearby moves 1.1 Å away from the site, and then has 4 O at 1.57 to 1.75 Å. At a charge of 0, its nearest Si (at first 1.61 Å away) moves about 0.3 Å inwards. At a charge of −1, with one unpaired electron and 84% of the atoms' spin on one Hf, its nearest Si (at first 1.61 Å away) moves about 0.35 Å inwards. At a charge of −3, with one unpaired electron and 71% of the atoms' spin on one Hf, one Si atom nearby moves 1.1 Å towards the site, and then has 3 O at 1.69 Å. At a charge of −4, one Si atom nearby moves 1.0 Å towards the site, and then has 3 O at 1.69 Å, while one other Si atom moves 1.0 Å.", "At a charge of −1, DD-RSH-CAM leaves a force of 1.1 eV/Å, net of any in the perfect cell, on an atom, so that state might gain up to some tenths of an eV by relaxing.", "That near the conduction-band bottom, and at so high a charge, (−3/−4) may not lie in the gap at all, given the error of the correction for the cell's size. At a charge of −3 or −4 the defect has more electrons than its kind usually holds. The extra electrons may be trapped on the host's atoms beside it, and no run shows whether they would be lower if trapped far away."]}, "run_times": {"this_property": ["Our DFT code, r²SCAN DFPT permittivity and Born charges with their ground state (24 atoms, 45 k-points, further k-points of its own for the field's response): 23 s on 16 vCPUs (AMD EPYC).", "Our DFT code, RPA@r²SCAN dielectric matrix at one q-point with its ground state (24 atoms, 2 k-points, 1,238 empty bands, 150 eV screening cutoff): 56 s on 16 vCPUs (Intel Xeon).", "Our DFT code, DD-RSH-CAM single point (24 atoms, 18 k-points): 1.9 min on 16 vCPUs (Intel Xeon).", "Our DFT code, r²SCAN single point (24 atoms, 45 k-points): 7 s on 16 vCPUs (AMD EPYC).", "Our DFT code, HSE06 single point (24 atoms, 18 k-points): 53 s on 16 vCPUs (AMD EPYC).", "Our DFT code, r²SCAN single point with band energies (24 atoms, 72 k-points, bands at 4 k-points): 9 s on 16 vCPUs (AMD EPYC).", "Our DFT code, r²SCAN DFPT Γ-point phonons, permittivity and Born charges with their ground state (24 atoms, 45 k-points, further k-points of its own for the field's response): 70 s on 16 vCPUs (AMD EPYC).", "pydefect, finite-size charge corrections, 26 runs: 2 to 3 s each on 4 vCPUs, summing to 62 s.", "Its runs, timed or not, include those on the perfect crystal, and the semilocal search for the defect's structures."]}}